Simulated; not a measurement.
{"property": "the formation energy and dipole of a step, from a vicinal face", "crystal": "RuAl, in the B2 structure", "terrace": "(110)", "step": "the step along [1-11]", "vicinal_face": "(6 5 -1)", "PBEsol_sizes_ang": {"terraces' width": 13.37, "step's period": 5.16, "step's height": 2.11}, "series": ["The step along [1-11] on RuAl(110), by the terraces' width", "The step along [1-11] between (110) terraces, on the (6 5 -1) faces of B2 crystals, by the crystal"], "method": "Plane-wave PAW DFT in VASP 6.6.1, in r²SCAN+rVV10, PBEsol, RPBE and LDA, with the datasets Al and Ru (made for PBE), a cutoff of 400 eV and 0.3 eV of first-order Methfessel–Paxton smearing, from which the energies are extrapolated to none. In rVV10, b is 11.95. PBEsol relaxed the atoms, keeping their symmetry, until no force passed 0.009 eV/Å, with rough real-space projectors and 12 k-points in the whole zone. Each method's energy is a single point on that structure, stretched to the method's own bulk lattice, on 55 k-points in PBEsol and as dense a mesh in the others. Each slab's energy includes a small correction for the truncation of its Ewald sum. The runs have no spin. There is no spin–orbit, zero-point or thermal term. No reconstruction was tried, though some real faces and edges have one.", "definitions": "A vicinal face is a regular staircase of terraces and steps, each one layer high. The step's energy is the face's energy less that of its terraces, for each period or length of step, so it includes the steps' interaction at this spacing. The terraces' part is read from a straight line through the energies of relaxed flat slabs of 4 to 12 layers, whose single points have 874 k-points, at as many Ru atoms for the area projected on the terrace. That fit, and the mean that gives the terrace's work function, weight the thicker slabs more. No edge with partly filled rows or swapped atoms was tried. The dipole is the fall in the work function from the flat terrace's, times the face's area for each period of step and the vacuum's permittivity, and is positive with its positive end outward. Each slab was cut from the bulk crystal with a centre of inversion, so that its two faces are alike, and no atom is held. Lengths are in Å, and atoms are listed from the outermost in. Neighbours are those within 3.09 Å as cut. An atom's move and the mean change in its distances to them are from the slab as cut. Its d centre is the mean energy of its filled d states, relative to the Fermi level.", "known_errors": "This method missed our check against 13 measured step energies, some of which are free energies at high temperature. r²SCAN+rVV10's median error was 17% (PBEsol 11%, LDA 14%, RPBE 41%), within our mark of 20%, but only 61% of clearly different pairs came in the right order, where we asked for 80%. Its eight values on Cu, Ag, Pt and Pb were all within 20%, and two on TiN(100) within 31%. On Nb(110) it was five times the measured value, whose surface probably held oxygen. Its dipoles were 28% under the measured one on Cu(111), and 76% under on Pt(111). In PBEsol tests, steps' energies on Cu(111), Cu(100), Ru(0001), Mo(110) and Ir(111) stayed within ±1.5% in slabs 16 to 24 Å thick. Al's were up to 17% higher at 18 Å than at 24 Å with a denser k-mesh and wider smearing, and their dipoles were up to 3.5 times as large, or of the other sign. From 24 to 36 Å, four of Al's then stayed within ±3%, though their dipoles still moved by 10 to 28%. One on Ir(110) varied by ±9% from 18 to 30 Å, one on Pb(100) by ±10% from 18 to 24 Å, and one on Pb(111) by ±13% from 18 to 36 Å. On wide terraces of Cu and Ag, a k-mesh 1.7 times as dense each way moved them by 1 to 3%. Relaxing in each method moved those on Cu, Ru, Mo and TiN(100) by at most 0.5%. None of 13 steps found a lower structure when shaken in a cell twice as long.", "step_energy_meV_per_period": {"r²SCAN+rVV10": 870, "PBEsol": 819, "RPBE": 726, "LDA": 830}, "step_energy_meV_per_ang": {"r²SCAN+rVV10": 168.6, "PBEsol": 158.8, "RPBE": 138.7, "LDA": 161.9}, "agreement": "The methods agree on its sign, and their range is 18% of their mean.", "changes_in_PBEsol's_energy_per_period_in_numerical_checks": {"a slab about 13 Å thick in place of 18": "+42 meV (5%)", "a k-mesh about 1.25 times as coarse each way": "+3 meV (0%)", "the two flat slabs of the nearest thicknesses in place of the line through all": "-7 meV (1%)"}, "trial_with_spin": "In r²SCAN+rVV10, on the relaxation's k-mesh and begun with 1 μB on each transition-metal atom, the thinner slab kept up to 0.83 μB on an atom, and changed in energy by -32 meV for each period of step, with its terrace and all that lies beneath.", "vicinal_face's_surface_energy_J_per_m2": {"r²SCAN+rVV10": 2.877, "PBEsol": 2.687, "RPBE": 2.201, "LDA": 2.792}, "vicinal_face's_work_function_eV": {"r²SCAN+rVV10": 4.78, "PBEsol": 4.76, "RPBE": 4.54, "LDA": 4.94}, "step_dipole_debye_per_period": {"r²SCAN+rVV10": 0.088, "PBEsol": 0.084, "RPBE": 0.076, "LDA": 0.081}, "change_in_PBEsol's_dipole_on_the_thinner_slab": "+0.013 debye (15%)", "in_PBEsol": {"missing_neighbours_per_period_beyond_the_terraces'": 4.0, "fall_in_the_step's_energy_by_relaxation_meV_per_period": 196, "slab": {"face": "(6 5 -1)", "atoms": {"Ru": 47, "Al": 47}, "thickness_in_the_terrace's_layers": 8.5, "cell_ang": [[5.157, 0.0, 0.0], [-1.719, 13.536, 0.0], [0.0, 0.0, 29.4]], "upper_face's_atoms_that_lack_neighbours": ["Al at 1.03 1.04 23.31; 8 neighbours; moved by +0.17 -0.05 -0.09; bonds -1.3%", "Ru at 3.58 0.99 23.22; 8 neighbours; moved by +0.14 -0.10 -0.18; bonds -2.7%; d centre -1.84 eV", "Al at 0.80 12.17 22.96; 10 neighbours; moved by -0.06 -0.05 -0.06; bonds -0.6%", "Ru at 3.39 12.27 22.96; 10 neighbours; moved by -0.05 +0.04 -0.06; bonds -0.7%; d centre -1.94 eV", "Al at 2.57 9.84 22.64; 10 neighbours; moved by -0.01 +0.01 +0.00; bonds +0.1%", "Ru at -0.01 9.81 22.61; 10 neighbours; moved by -0.01 -0.02 -0.03; bonds -0.3%; d centre -1.84 eV", "Al at -0.86 7.42 22.26; 10 neighbours; moved by +0.00 +0.00 +0.00; bonds -0.1%", "Ru at 1.72 7.43 22.24; 10 neighbours; moved by +0.00 +0.01 -0.03; bonds -0.3%; d centre -1.81 eV", "Al at 0.88 5.02 21.90; 10 neighbours; moved by +0.02 +0.00 +0.01; bonds -0.1%", "Ru at 3.46 5.04 21.86; 10 neighbours; moved by +0.03 +0.02 -0.02; bonds -0.6%; d centre -1.82 eV", "Ru at -0.10 2.63 21.64; 12 neighbours; moved by -0.10 +0.01 +0.13; bonds +0.6%; d centre -2.12 eV", "Al at 2.50 2.65 21.53; 12 neighbours; moved by -0.08 +0.03 +0.02; bonds -0.1%"]}}, "terrace's_surface_energy_J_per_m2": {"r²SCAN+rVV10": 2.71, "PBEsol": 2.529, "RPBE": 2.064, "LDA": 2.632}, "terrace's_work_function_eV": {"r²SCAN+rVV10": 4.83, "PBEsol": 4.8, "RPBE": 4.58, "LDA": 4.99}, "bulk_lattices_ang": {"r²SCAN+rVV10": {"a": 2.981}, "PBEsol": {"a": 2.978}, "RPBE": {"a": 3.02}, "LDA": {"a": 2.961}}, "doubts": ["Some of these results are doubtful; see the notes after them."], "notes_on_the_results": {"doubts": ["In r²SCAN+rVV10, spin lowers the thinner slab by 32 meV for each period of step, so that method's values, which are without spin, aren't of its lowest state. The other methods weren't tried with spin."]}, "run_times": ["r²SCAN+rVV10 fit of a bulk lattice, in VASP (2 atoms): 163 s on 16 vCPUs (AMD EPYC).", "PBEsol fit of a bulk lattice, in VASP (2 atoms): 38 s on 16 vCPUs (AMD EPYC).", "RPBE fit of a bulk lattice, in VASP (2 atoms): 39 s on 16 vCPUs (Intel Xeon).", "LDA fit of a bulk lattice, in VASP (2 atoms): 45 s on 16 vCPUs (AMD EPYC).", "PBEsol relaxation of a slab, in VASP, 2 runs (68 to 94 atoms): 846 to 1,546 s each on 32 vCPUs (AMD EPYC).", "r²SCAN+rVV10 single point of a slab, in VASP, 3 runs (68 to 94 atoms): 311 to 13,766 s each on 32 vCPUs (AMD EPYC).", "PBEsol relaxation of a slab, in VASP, 9 runs (8 to 24 atoms): 111 to 1,452 s each on 16 vCPUs (AMD EPYC, Intel Xeon).", "r²SCAN+rVV10 single point of a slab, in VASP, 13 runs (8 to 24 atoms): 397 to 4,839 s each on 16 vCPUs (AMD EPYC, Intel Xeon).", "PBEsol single point of a slab, in VASP, 3 runs (68 to 94 atoms): 2,149 to 3,627 s each on 32 vCPUs (AMD EPYC, Intel Xeon).", "PBEsol single point of a slab, in VASP, 9 runs (8 to 24 atoms): 144 to 1,355 s each on 16 vCPUs (AMD EPYC, Intel Xeon).", "RPBE single point of a slab, in VASP (94 atoms): 3,429 s on 32 vCPUs (AMD EPYC).", "RPBE single point of a slab, in VASP, 9 runs (8 to 24 atoms): 93 to 2,835 s each on 16 vCPUs (AMD EPYC, Intel Xeon).", "LDA single point of a slab, in VASP (94 atoms): 2,820 s on 32 vCPUs (Intel Xeon).", "LDA single point of a slab, in VASP, 9 runs (8 to 24 atoms): 147 to 1,608 s each on 16 vCPUs (AMD EPYC, Intel Xeon)."]}